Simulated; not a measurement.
{"formula": "LaScC", "space_group": "Pmmn", "property": "optical response and colour of a metal", "method": {"name": "r²SCAN+rVV10", "program": "dft", "known_error": "In our tests on 21 metals, its reflectance near 633 nm missed the measured one by 4 percentage points in the median, but by 19 to 28 in copper, TiN and AuAl₂, and in an earlier test by 38 in VN."}, "notes": ["The spectrum is that of independent particles, without local fields or spin–orbit coupling. The free electrons' damping isn't calculated, but taken as 0.1 eV. The transitions between bands are smeared by 0.1 eV, and their lifetimes, which would smooth peaks and dips, are left out.", "A reflectance is a flat surface's at normal incidence, and the colour is that of its mirror reflection in daylight. They and ε are means over polarisations. The film is free-standing and has that mean ε, and the sunlight is AM1.5G. The sphere is far smaller than the wavelength, and a value for a range is a mean over photon energy. The dip is the lowest clear local minimum from 390 to 750 nm, and its place is only rough.", "Local fields would change ε most for light polarised perpendicular to its layers. r²SCAN+rVV10 misplaces the f levels of La, so the transitions from or to them are unreliable.", "The lowest plasmon is taken as the first energy at which ε₁ rises through zero with an ε₂ under 2, or under 5 if that zero is sharp. The strongest peak of energy loss can lie far higher."], "structure": {"origin_choice": 2, "cell": {"a": 3.548, "b": 4.616, "c": 8.433}, "sites": [["La", "2a", 0.25, 0.25, 0.18], ["Sc", "2a", 0.25, 0.25, 0.572], ["C", "2b", 0.25, 0.75, 0.6044]], "relaxed_in": "r²SCAN+rVV10", "starting_structure": "a calculated one from the Alexandria database"}, "values": {"unscreened_plasma_energy_of_free_electrons_eV": 2.01, "least_unscreened_plasma_energy_over_polarisations_eV": 1.32, "polarisation_of_plasmon_and_onset": "along b", "lowest_plasmon_eV": 7.17, "interband_onset_eV": null, "reflectance_percent": {"450 nm": 40, "550 nm": 42, "633 nm": 40, "650 nm": 40}, "permittivity_at_633_nm": {"ε1": 6.1, "ε2": 12}, "dip_in_reflectance": {"wavelength_nm": 420, "reflectance_percent": 39}, "interband_ε2": {"0.5 eV": 29, "0.75 eV": 21, "1 eV": 9.9, "1.25 eV": 14, "1.5 eV": 13, "2 eV": 12, "3 eV": 11, "5 eV": 6.0}, "colour_CIELAB": {"L*": 70, "a*": 0, "b*": 1, "C*": 1}, "sunlight_absorbed_by_an_opaque_piece_percent": 57, "daylight_through_a_10_nm_film_percent": 35, "width_of_hyperbolic_range_eV": 0.0, "absorption_of_a_small_sphere_in_water_um2_per_um3": {"400 to 700 nm": 17, "700 to 1350 nm": 7.1}, "mean_interband_ε2_from_800_to_2500_nm": 17}, "ground_state": {"method": "r²SCAN+rVV10", "program": "dft", "energy_above_hull_meV_per_atom": 50, "magnetic_order": "none"}, "notes_on_the_results": {"notes": ["The free electrons' plasma energy is 2.01 eV (2.2 along a, 2.3 along b and 1.3 along c). The plasmon is given for light polarised along b, where the crystal conducts best. That polarisation's ε₁ first rises through zero at 0.46 eV, but with an ε₂ of 47 that is too damped to count as a plasmon. The lowest zero that is sharp, or has little loss, is the plasmon at 7.17 eV. By axis, the lowest plasmons are: none under 8 eV (a zero at 0.90 eV is too damped) along a, 7.17 eV (a zero at 0.46 eV is too damped) along b and 6.45 eV (a zero at 0.29 eV is too damped) along c.", "Up to 8 eV, the mean ε₂ of the transitions between bands has a local peak of 15 at 1.4 eV. For light polarised along b, the ε₂ of the transitions between bands is already over 1 at 0.3 eV, the lowest energy that is looked at, so no onset is given. A clear window, in which it stays under 1 just above the plasmon, is looked for only where the plasmon lies under 5 eV.", "At 633 nm, depending on the polarisation, it reflects 38% along a, 42% along b and 41% along c, a contrast of 4 points.", "The absorption of a small sphere of it in water has no strong, clear peak between 0.5 and 5 eV, but rises to 72 μm² per μm³ by 5 eV. The sphere's plasmon needs ε₁ near −3.5 and a small ε₂.", "From 5.23 eV to 6.26 eV, ε₁ is negative for one polarisation and positive for another, and that is the widest of several such stretches. But to count as hyperbolic it has to be larger in size than ε₂ in both, and no such range is 0.05 eV wide. Within that stretch it comes nearest at 5.76 eV, where ε is −1.6 + 4.8i along a, 1.2 + 3.8i along b and 0.54 + 5.0i along c."]}, "run_times": {"this_property": ["r²SCAN+rVV10 single point with independent-particle optics (6 atoms, 432 k-points, 216-point k-mesh for the optics, 101 bands, k·p interpolation between the k-points): 60 s on 4 vCPUs (AMD EPYC)."]}}